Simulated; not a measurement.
{"formula": "Ca2HfPt4Ga3", "space_group": "P-4m2", "property": "plasma frequency and Fermi velocity", "method": {"name": "r²SCAN", "program": "The DFT code and BoltzTraP2 26.3.1", "known_error": "In our tests on 28 metals, its plasma frequencies missed the measured ones by 13% in the median and were mostly too high, most of all in the magnets Fe and FeSn, at 1.7 and 2.6 times the measured."}, "notes": ["BoltzTraP2 interpolated the bands from 693 irreducible k-points. The sums over the Fermi surface are at 300 K, without spin–orbit coupling. The plasma frequency is Drude's, unscreened. All electrons are taken to have one mean free path λ, which isn't calculated. Correlations that make electrons heavier are left out."], "structure": {"cell": {"a": 4.151, "c": 11.191}, "sites": [["Ca", "2g", 0, 0.5, 0.2646], ["Hf", "1a", 0, 0, 0], ["Pt", "1c", 0.5, 0.5, 0.5], ["Pt", "1d", 0, 0, 0.5], ["Pt", "2g", 0, 0.5, 0.8524], ["Ga", "1b", 0.5, 0.5, 0], ["Ga", "2g", 0, 0.5, 0.6294]], "relaxed_in": "r²SCAN", "starting_structure": "a calculated one from the Alexandria database"}, "values": {"plasma_frequency_eV": 2.88, "rms_fermi_velocity_1e5_m_per_s": 3.39, "resistivity_times_mean_free_path_1e-16_ohm_m2": 22.1, "lowest_plasma_frequency_eV": 1.97, "highest_plasma_frequency_eV": 3.24, "resistivity_times_mean_free_path_along_best_axis_1e-16_ohm_m2": 17.0, "resistivity_times_mean_free_path_along_worst_axis_1e-16_ohm_m2": 55.6}, "ground_state": {"method": "r²SCAN", "program": "dft", "energy_above_hull_meV_per_atom": 48, "magnetic_order": "none"}, "notes_on_the_results": {"notes": ["The plasma frequency is 3.24 eV in the ab plane and 1.97 along c, with a root mean square of 2.88. On their own k-mesh, these sums have 0.53 states per eV and atom at the Fermi level.", "The resistivity times λ is 17.0 × 10⁻¹⁶ Ω m² in the ab plane and 55.6 along c, with a harmonic mean of 22.1."]}, "run_times": {"this_property": ["r²SCAN single point with band energies (10 atoms, 256 k-points, bands at 50 k-points): 52 s on 4 vCPUs (Intel Xeon).", "r²SCAN single point with band energies, 6 runs (10 atoms, 256 k-points): from 15 s (bands at 115 k-points) to 41 s (bands at 693 k-points) on 16 vCPUs (AMD EPYC), summing to 3.0 min.", "BoltzTraP2, band interpolation and Boltzmann transport, 4 runs (10 atoms, 8 bands): from 4 s (50 irreducible k-points) to 7 s (693 irreducible k-points) on 4 vCPUs (AMD EPYC), summing to 19 s.", "Together these used 53 vCPU-minutes."]}}